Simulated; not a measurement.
{"material": "amorphous HfAl₂O₅", "defect": "holes trapped by the film itself, singly and as a closed-shell pair", "method": "These results are calculated by density functional theory, in the hybrid HSE06 unless a key names another functional. The film is modelled by 6 periodic cells, with no surface, which were chosen from 8 for a low energy and a wide gap. First the learned potential PET-MAD-S 1.6 quenched them from the melt at about 70 K/ps, with springs to keep hot anions from pairing. r²SCAN then aged each by keeping whichever of over 100 local disturbances lowered it, and r²SCAN+rVV10 relaxed it to zero stress. Plain r²SCAN then relaxed its atoms once more. Each site is one cell, with the deepest trap that was found in it at each charge. A pair can lie elsewhere than a single carrier, or switch several bonds, so U needn't be one trap's. Our plane-wave PAW DFT code relaxed each charge at fixed volume and spin, first in r²SCAN (500 eV) from distorted starts and from the neighbouring charges' structures, and then in HSE06 (450 eV) from the best of those, at the k-point (¼, ¼, ¼), with Γ too for the band edges. Spin–orbit coupling and zero-point motion are left out. Charged cells have Kumagai and Oba's correction, and vertical levels that of Gake et al., both in our own code, with the film's dielectric constants from perturbation theory in r²SCAN, at Γ in one to three of its cells.", "known_error": "In our tests, mostly on vacancies, H and main-group guests in oxides and nitrides, a site's thermodynamic level in HSE06 moved by 0.05 eV in VASP at the same structures (root mean square), by 0.2 in a cell four times as large, and by 0.2 with 60% more starts, which moved a mean of six sites by 0.1. Most hardly moved, and a few by 1 eV or more. Those starts moved HSE06's vertical levels by 0.4 eV, and formation energies in both HSE06 and r²SCAN by 0.2, apart from two sites in Si₃N₄. Where we compared them, HSE06's gaps of such cells lay from about 1.5 eV under measured ones (SiO₂ and AlN) to about 1 over (Nb₂O₅), so whether a level near an edge is in a real film's gap isn't settled.", "check_against_measurements": "In HSE06, eleven vertical levels in amorphous oxides were 0.9 eV from measured absorption, photoemission and detrapping energies (root mean square), which misses our bar of 0.6, though an absorption also has the attraction that these leave out. The error in a change was 1.2 eV, against 2.1 for predicting none. HSE06's thermodynamic levels in two silicate glasses failed against redox potentials in melts: under 80% of pairs were in order, and changes were worse than predicting none. A melt compensates each charge and these cells don't, and the errors follow the defect's charge, by about 1 eV for each unit.", "definitions": "A level is the Fermi level at which two relaxed charges are equal in energy, whatever barrier lies between them. A vertical level keeps the atoms of its first charge, and has no attraction between electron and hole. Each method's edges are its own highest filled and lowest empty levels of the same cell with nothing added. They can be tail states, and they and the film's own traps can lie on the miscoordinated atoms that a fast quench leaves. U is the level at which a charge gains an electron less that at which it loses one. A carrier counts as spread if under about half of it lies in a sphere of 15 atoms' volume. So small a cell can't hold a shallow, hydrogen-like state. A state with no unpaired electron is spin-restricted. Each method has its own state of each charge, which is the lowest that it found, except that one with a spread carrier has to be 0.7 eV lower to count. Charges that weren't tried can be lower, as the film itself can trap further carriers. A bond is any contact within 0.45 Å of the covalent radii's sum that no third atom bridges at over 80°. An atom's spin or share is that in its Voronoi cell.", "charges_tried": ["+2", "+1", "0"], "site": "6 of 6", "the_host_cells_atoms_by_number_of_bonds_in_r2scan": {"Al": {"4": 12, "5": 16}, "Hf": {"5": 1, "6": 6, "7": 6, "8": 1}, "O": {"2": 1, "3": 59, "4": 10}}, "structure_before_relaxing_made_from_the_r2scan_host": {"lattice_angstrom": [[10.791, 0.1, -0.042], [0.098, 10.955, 0.252], [-0.041, 0.252, 10.757]], "positions_angstrom": {"Al1": [6.26, 1.24, 0.0], "Al2": [2.2, 8.17, 2.0], "Al3": [8.25, 2.68, 8.55], "Al4": [1.73, 4.39, 8.65], "Al5": [5.03, 7.85, 1.93], "Al6": [6.22, 3.87, 6.17], "Al7": [8.32, 8.06, 10.44], "Al8": [5.21, 2.36, 2.54], "Al9": [2.79, 6.66, 9.93], "Al10": [5.79, 10.55, 2.61], "Al11": [7.37, 8.32, 4.0], "Al12": [9.44, 3.88, 0.47], "Al13": [7.8, 1.38, 5.52], "Al14": [8.97, 5.98, 2.09], "Al15": [10.79, 7.15, 8.44], "Al16": [3.87, 10.4, 11.01], "Al17": [1.21, 5.73, 1.28], "Al18": [8.58, 11.52, 2.58], "Al19": [5.78, 8.23, 9.68], "Al20": [8.44, 5.61, 4.8], "Al21": [10.71, 4.69, 6.47], "Al22": [3.26, 4.06, 3.18], "Al23": [4.01, 8.1, 4.74], "Al24": [6.09, 8.08, 6.47], "Al25": [4.8, 5.66, 8.22], "Al26": [1.66, 9.48, 9.8], "Al27": [0.92, 7.46, 5.62], "Al28": [5.47, 5.59, 3.84], "Hf29": [10.23, 8.89, 2.64], "Hf30": [9.37, 9.44, 5.95], "Hf31": [7.17, 10.64, 8.34], "Hf32": [10.33, 0.57, 7.71], "Hf33": [10.05, 2.88, 3.55], "Hf34": [2.32, 0.38, 2.7], "Hf35": [3.43, 1.25, 8.37], "Hf36": [2.83, 5.14, 5.9], "Hf37": [5.97, 4.76, 0.58], "Hf38": [10.67, 1.09, 0.13], "Hf39": [4.91, 0.54, 5.57], "Hf40": [1.71, 1.91, 5.59], "Hf41": [2.41, 3.09, 0.57], "Hf42": [7.77, 5.65, 8.47], "O43": [0.86, 5.72, 5.5], "O44": [2.72, 6.77, 0.94], "O45": [7.21, 1.45, 9.35], "O46": [5.57, 7.2, 4.8], "O47": [9.09, 5.53, 6.43], "O48": [10.81, 8.14, 6.98], "O49": [5.6, 0.9, 3.52], "O50": [2.68, 7.49, 5.71], "O51": [5.9, 4.79, 9.34], "O52": [7.29, 10.73, 6.12], "O53": [8.58, 4.13, 9.64], "O54": [1.34, 9.62, 2.91], "O55": [8.56, 1.6, 7.09], "O56": [5.67, 6.25, 2.12], "O57": [6.11, 2.66, 1.03], "O58": [10.48, 11.08, 5.95], "O59": [9.45, 4.78, 3.56], "O60": [13.15, 9.38, 0.61], "O61": [-0.23, 8.3, 4.61], "O62": [5.24, 0.49, 7.6], "O63": [3.12, 10.33, 9.27], "O64": [6.23, 6.52, 7.42], "O65": [3.43, 2.3, 2.33], "O66": [1.74, 5.21, 10.32], "O67": [4.63, 0.95, 10.21], "O68": [6.18, 8.89, 2.85], "O69": [10.48, 3.11, 5.49], "O70": [4.88, 9.38, 5.66], "O71": [2.99, 0.43, 4.6], "O72": [7.94, 4.74, 1.31], "O73": [0.72, 7.22, 2.28], "O74": [6.04, 8.93, 8.05], "O75": [3.65, 8.19, 3.02], "O76": [0.9, 1.64, 3.52], "O77": [6.84, 4.92, 4.86], "O78": [8.54, 1.55, 3.9], "O79": [2.66, 2.94, 9.29], "O80": [6.27, 2.23, 5.59], "O81": [9.27, 2.2, 1.54], "O82": [0.21, 5.32, 8.19], "O83": [8.55, 9.76, 3.69], "O84": [9.18, 7.19, 9.13], "O85": [7.08, 11.22, 1.61], "O86": [5.12, 3.91, 3.25], "O87": [10.29, 5.37, 1.04], "O88": [3.62, 1.88, 6.47], "O89": [7.38, 3.86, 7.48], "O90": [9.89, 10.69, 1.68], "O91": [5.02, 8.71, 0.38], "O92": [1.57, 3.71, 6.96], "O93": [3.66, 5.63, 4.08], "O94": [1.4, 7.78, 9.37], "O95": [8.26, 6.88, 3.54], "O96": [2.59, 3.49, 4.71], "O97": [9.1, 9.95, 7.92], "O98": [0.3, 10.55, 9.79], "O99": [7.71, 8.2, 5.74], "O100": [4.42, 7.06, 9.39], "O101": [9.05, 7.74, 1.29], "O102": [0.27, 3.23, 10.95], "O103": [1.8, 1.01, 0.75], "O104": [1.81, 4.34, 2.19], "O105": [6.94, 6.92, 10.24], "O106": [2.96, 5.63, 8.12], "O107": [7.37, 9.47, 10.03], "O108": [9.83, 1.94, 9.12], "O109": [1.49, 0.99, 7.46], "O110": [4.17, 10.64, 2.01], "O111": [4.07, 4.28, 0.65], "O112": [4.7, 4.6, 6.67]}}, "gap_in_hse06_ev": 5.51, "gap_in_r2scan_ev": 4.44, "levels": [{"charges": "+2/+1", "above_valence_edge_in_hse06_ev": 0.47, "below_conduction_edge_in_hse06_ev": 5.04, "above_valence_edge_in_r2scan_ev": -0.55}, {"charges": "+1/0", "above_valence_edge_in_hse06_ev": 0.93, "below_conduction_edge_in_hse06_ev": 4.58, "above_valence_edge_in_r2scan_ev": 0.19}, {"charges": "+2/0", "above_valence_edge_in_hse06_ev": 0.7, "below_conduction_edge_in_hse06_ev": 4.81, "above_valence_edge_in_r2scan_ev": -0.18}], "vertical_levels": [{"from_charge": "+2", "to_charge": "+1", "above_valence_edge_in_hse06_ev": 5.24, "below_conduction_edge_in_hse06_ev": 0.27}, {"from_charge": "+1", "to_charge": "0", "above_valence_edge_in_hse06_ev": 2.55, "below_conduction_edge_in_hse06_ev": 2.96}], "u_by_charge_in_hse06_ev": {"+1": 0.46}, "states_in_hse06": [{"charge": "+2", "unpaired_electrons": 0, "carriers": "bound", "lowest_of_the_charges_tried_at_fermi_levels": "below 0.47 eV", "correction_included_in_hse06_ev": 0.58, "new_bonds_between_anions": ["O57–O111 at 1.46 Å"], "trapped_pairs": [{"what": "two holes, in a new bond", "mainly_on": [{"atom": "O57", "bonds": "O at 1.46, Al at 1.87, Al at 1.90 Å"}, {"atom": "O111", "bonds": "O at 1.46, Hf at 2.16, Hf at 2.36 Å"}]}], "unpaired_electrons_tried_in_either_method": [0], "starts": {"HSE06": 2, "r²SCAN": 10}, "largest_force_ev_per_angstrom": 0.012, "relaxed_positions_of_atoms_that_moved_over_0.15_angstrom": {"Al1": [6.11, 1.25, -0.06], "Al8": [5.11, 2.29, 2.7], "Hf37": [6.25, 5.08, 0.45], "Hf42": [7.88, 5.65, 8.29], "O46": [5.66, 7.23, 4.66], "O51": [6.05, 4.85, 9.27], "O55": [8.45, 1.52, 7.15], "O57": [5.68, 2.76, 0.95], "O66": [1.97, 5.15, 10.35], "O85": [6.95, 11.47, 1.66], "O100": [4.53, 6.99, 9.49], "O104": [2.02, 4.36, 2.08], "O111": [4.62, 3.66, 0.53]}}, {"charge": "+1", "unpaired_electrons": 1, "carriers": "bound", "lowest_of_the_charges_tried_at_fermi_levels": "above 0.47 eV and below 0.93 eV", "correction_included_in_hse06_ev": 0.14, "atoms_with_most_spin": [{"atom": "O111", "spin": 0.83, "bonds": "Hf at 2.13, Hf at 2.18 Å"}, {"atom": "O57", "spin": 0.11, "bonds": "Al at 1.77, Al at 1.80, Hf at 2.19 Å"}], "other_minima": [{"uncorrected_energy_over_this_in_hse06_ev": 0.51, "unpaired_electrons": 1}, {"uncorrected_energy_over_this_in_hse06_ev": 0.56, "unpaired_electrons": 1}], "unpaired_electrons_tried_in_either_method": [1], "starts": {"HSE06": 6, "r²SCAN": 9}, "largest_force_ev_per_angstrom": 0.053, "relaxed_positions_of_atoms_that_moved_over_0.15_angstrom": {"Hf37": [6.14, 4.89, 0.53], "O57": [5.96, 2.75, 0.97]}}, {"charge": "0", "unpaired_electrons": 0, "lowest_of_the_charges_tried_at_fermi_levels": "above 0.93 eV", "unpaired_electrons_tried_in_either_method": [0], "starts": {"HSE06": 2, "r²SCAN": 3}, "largest_force_ev_per_angstrom": 0.028}]}